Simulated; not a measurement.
{"formula": "Y2VPt9", "space_group": "P4/mmm", "property": "magnetic ground state among collinear orders", "method": {"name": "r²SCAN", "program": "dft", "known_error": "On metals of V to Ni other than oxides and halides in our tests, it told rightly whether a magnet has a net moment or is an antiferromagnet in 82 of 96, made strong magnets' net moments 14% too large on average, and gave moments to 13 of 22 that have no magnetic order. Its competing phases and elements may have used any of our builds. Put on one zero, their energies agreed within 0.13 meV per atom in nine of ten, but about one magnetic run in fifty ended in another state."}, "notes": ["The moments are spins alone, and a site's is that within a sphere whose radius is about 0.4 of its atom's shortest bond.", "A label such as Pt1 counts that element's sites, in the structure's order.", "The values with spin–orbit coupling rest on a further run, with no atom moved and the spins started along c. All the others leave it out.", "Plain r²SCAN's moments in the antiferromagnetic metals that we tested were about right where the measured ones are large, but 1 to 2 μB too high where those are about 2 μB or less. Plain r²SCAN also gives moments, small or large, to many metals that have no magnetic order."], "caution": "Some of these results are doubtful; see the notes after them.", "values": {"magnetic_order": "antiferromagnetic", "kind_of_order_is_decided_in_this_method": true, "net_moment_μB_per_formula_unit": 0.0, "site_moments_μB": {"V": [1.35, -1.35], "Pt1": [0.12, -0.12], "Pt4": [0.06, -0.06]}, "with_spin_orbit": {"sizes_of_spin_moments_μB": {"V": 1.33}}, "without_it_on_the_same_k_points": {"sizes_of_spin_moments_μB": {"V": 1.36}}, "list_of_orders": [{"order": "the ground state's order (spins opposed in none of the V–V pairs at 4.03 Å and all at 12.12 Å)", "energy_meV_per_magnetic_atom": -5.9}, {"order": "parallel spins", "energy_meV_per_magnetic_atom": 0}, {"order": "spins opposed in all of the V–V pairs at 4.03 Å and half at 12.12 Å", "energy_meV_per_magnetic_atom": 4.1}, {"order": "spins opposed in all of the V–V pairs at 4.03 Å and all at 12.12 Å", "energy_meV_per_magnetic_atom": 7.6}]}, "structure": {"cell": {"a": 4.026, "c": 12.123}, "sites": [["Y", "2g", 0, 0, 0.3295], ["V", "1a", 0, 0, 0], ["Pt", "1c", 0.5, 0.5, 0], ["Pt", "2e", 0, 0.5, 0.5], ["Pt", "2h", 0.5, 0.5, 0.3261], ["Pt", "4i", 0, 0.5, 0.1519]], "relaxed_in": "r²SCAN", "starting_structure": "a calculated one from the Alexandria database"}, "ground_state": {"method": "r²SCAN", "program": "dft", "energy_above_hull_meV_per_atom": 12}, "notes_on_the_results": {"notes": ["By their coarse meshes of k-points, the list's energies can be several meV off.", "Spins are parallel out to 12.08 Å, and opposed in all of the V–V pairs at 12.12 Å and in none at 12.73 Å. The spins form alternating (001) layers, 12.1 Å apart.", "This is the lowest state found from eight collinear starts. The list's distances and energies, per V, are from rougher runs with fewer k-points, on the structure relaxed from parallel spins. With the full k-points, and relaxed only where that promised a gain, this state lies 5.6 meV per V below parallel spins. Relaxing this order promised next to no gain, so its structure is the one to which the parallel start relaxed. The list leaves out further states, from +8.0 up."]}}